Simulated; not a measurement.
{"material": "HfO2, as a (011) film at -3% biaxial strain", "wanted": "its permittivity, stiffness and piezoelectric constants", "series": ["HfO2, in a cell of 32 formula units, as a film at -3% strain: the film's plane changes", "Fluorite oxides, in a cell of 32 formula units, as a (011) film at -3% strain: the host changes", "HfO2, in a cell of 32 formula units, as a (011) film: the strain changes"], "method": "Plane-wave PAW DFT in our DFT code, at 0 K, in a neutral periodic cell of 32 formula units, Hf32O64, with a smooth cutoff centred at 570 eV (510 in HSE06). Structures were searched with the learned potential PET-MAD, and relaxed on the forces of r²SCAN+rVV10. The film is a bulk cell with no surfaces, whose plane is held at this strain from the same composition's stress-free polar phase (positive is tensile). It can stretch and shear out of that plane. The other phases are clamped to that plane, each in the lowest of the orientations that fit it best. One that wasn't found may last in an orientation that fits less well. Values in r²SCAN, PBEsol and LDA are each relaxed again in that functional, on its own lattice. Gaps are between the last filled and the first empty level on four k-points that include Γ, after a search for lower electronic states, and HSE06's are on the r²SCAN+rVV10 structures. Optical permittivities and Born charges are by perturbation theory, on k-points that our DFT code refines. The ions' harmonic response, the stiffness and the Berry phases are by finite differences on the k-point (¼, ¼, ¼).", "definitions": "Permittivities are relative and at fixed strain, stiffnesses are at fixed field, and piezoelectric constants are the proper ones. All are those of one domain, with no part from moving walls, hopping defects or a change of phase. Axes 1, 2 and 3 are x, y and z, which lie along or near each cell's a, b and c. In the polar phase a is the long axis, and c points along the polarisation as counted from the fluorite structure. The tetragonal phase has a cell like the fluorite's, and its fourfold axis is that of its largest shift, which is usually a. d33f is along the normal of the film, with the plane across it clamped. A mean is a third of the trace. Stiffnesses are the slopes of the stress in the strained state, and C13 is that of σ3. The effective polar frequency is that at which one vibration with all the Born charges' strength would give the ions' part of the permittivity. The shifts are means along axis 3, for a field or a strain along it, and linearity is tested only there. Coordinations are Hoppe's effective ones.", "known_errors": ["Mean errors of r²SCAN+rVV10 against measurements at room temperature, with marks that were set beforehand: monoclinic and polar fluorites' static permittivity, 17% on 4 values (mark 25%); bulk yttria-stabilised zirconia's static permittivity, 21% on 4 values (mark 20%) and 44% on 1 change with doping, which misses; doped tetragonal and cubic films' static permittivity, 41% on 6 values (mark 25%), which misses; yttria-stabilised zirconia's optical permittivity, 9% on 1 value (mark 10%).", "For HfO2 and its alloys alone, the sizes were off by these amounts: static permittivity −31 to +145% (8 values).", "For ZrO2 and its alloys alone, the sizes were off by these amounts: static permittivity −11 to +27% (6 values); optical permittivity +9% (1 value).", "Laboratories differ by up to about half on these permittivities. Stiffnesses, piezoelectric constants, strained films and uncompensated vacancies weren't checked against measurements.", "Against denser k-meshes, in one or two doped cells, the semilocal permittivities, stiffnesses and e33 moved by 0.2% at most, and the shears' e by under 2%, but the one k-point splits tetragonal HfO2's two equal principal values by up to 6%.", "In 16 polar cells VASP, along our DFT code's patterns of shifts, differed on average by 2.9% in the ions' part of ε33, 3.7% in e33 and 0.6% in C33.", "In 3 doped hafnias, the standard deviation between two or three quasi-random arrangements was 0 to 2% in the monoclinic phase's mean static permittivity, 1 to 5% in the polar one's, 18 to 39% in the tetragonal one's and 7 to 43% in e33.", "In 5 doped zirconias, the standard deviation between two or three quasi-random arrangements was 0 to 1% in the monoclinic phase's mean static permittivity, 1 to 10% in the polar one's, 2 to 7% in the tetragonal one's and 3 to 32% in e33."], "doubts": ["Some of these results are doubtful; see the notes after them."], "phases": {"polar orthorhombic (Pca2₁)": {"mean_static_permittivity": {"r²SCAN+rVV10": 19.9, "r²SCAN": 20.3, "PBEsol": 21.1, "LDA": 20.3}, "static_permittivity_normal_to_the_film": {"r²SCAN+rVV10": 21.8, "r²SCAN": 22.4, "PBEsol": 23.1, "LDA": 21.9}, "static_permittivity_11_22_33": {"r²SCAN+rVV10": [17.0, 21.8, 20.9], "r²SCAN": [17.4, 22.5, 21.1], "PBEsol": [18.1, 23.6, 21.7], "LDA": [17.4, 22.6, 20.8]}, "mean_optical_permittivity": {"r²SCAN+rVV10": 4.76, "r²SCAN": 4.73, "PBEsol": 5.16, "LDA": 5.18}, "e33_C_per_m2": {"r²SCAN+rVV10": -1.61, "r²SCAN": -1.34, "PBEsol": -1.51, "LDA": -1.79}, "e31_C_per_m2": {"r²SCAN+rVV10": -0.81, "r²SCAN": -0.86, "PBEsol": -0.77, "LDA": -0.69}, "e32_C_per_m2": {"r²SCAN+rVV10": -1.24, "r²SCAN": -1.19, "PBEsol": -1.18, "LDA": -1.2}, "e15_C_per_m2": {"r²SCAN+rVV10": 0.05, "r²SCAN": 0.05, "PBEsol": 0.06, "LDA": 0.08}, "e24_C_per_m2": {"r²SCAN+rVV10": 0.91, "r²SCAN": 0.93, "PBEsol": 0.98, "LDA": 0.99}, "d33f_pm_per_V": {"r²SCAN+rVV10": -0.36, "r²SCAN": 0.01, "PBEsol": -0.09, "LDA": -0.45}, "C11_C22_C33_GPa": {"r²SCAN+rVV10": [492, 467, 427], "r²SCAN": [483, 466, 436], "PBEsol": [469, 446, 410], "LDA": [497, 467, 419]}, "C23_C13_C12_GPa": {"r²SCAN+rVV10": [158, 158, 206], "r²SCAN": [158, 155, 199], "PBEsol": [155, 155, 199], "LDA": [165, 169, 217]}, "C44_C55_C66_GPa": {"r²SCAN+rVV10": [96, 112, 159], "r²SCAN": [93, 107, 154], "PBEsol": [87, 103, 149], "LDA": [92, 111, 159]}, "gap_eV": {"r²SCAN+rVV10": 4.9, "r²SCAN": 4.91, "PBEsol": 4.3, "LDA": 4.27, "HSE06": 6.07}, "lattice_constants_A": {"r²SCAN+rVV10": [5.074, 5.03, 5.031], "r²SCAN": [5.089, 5.04, 5.046], "PBEsol": [5.071, 5.031, 5.032], "LDA": [5.027, 4.992, 4.988]}, "what_explains_them_in_r²SCAN+rVV10": {"angles_deg": [86.6, 90.0, 90.0], "volume_per_cation_site_A3": 32.04, "density_g_per_cm3": 10.908, "by_element": {"Hf": {"coordination": 6.8, "bond_A": 2.111, "bader_charge_e": 2.72, "mean_born_charge_e": 5.21, "shift_against_O_pm_per_MV_per_cm": 0.65, "shift_against_O_pm_per_percent_of_strain": -1.14}, "O": {"coordination": 3.4, "bond_A": 2.11, "bader_charge_e": -1.36, "mean_born_charge_e": -2.61}}, "mean_stress_in_the_plane_GPa": -12.9, "anions'_mean_polar_shift_A": 0.302, "effective_polar_frequency_per_cm": 328, "ions'_part_of_the_permittivity_33": {"linear": 16.2, "between fields of ±1 MV/cm": 16.2}, "with_the_ions_clamped": {"e33_C_per_m2": 0.64, "C33_GPa": 491}, "ions'_part_of_e33_C_per_m2": {"linear": -2.25, "between strains of ±0.5%": -2.26}}}, "tetragonal (P4₂/nmc)": {"orientation": "It has its fourfold axis at about 45° to the film's normal.", "mean_static_permittivity": {"r²SCAN+rVV10": 17.6, "r²SCAN": 18.0, "LDA": 17.6}, "static_permittivity_normal_to_the_film": {"r²SCAN+rVV10": 13.8, "r²SCAN": 13.8, "LDA": 14.1}, "static_permittivity's_principal_values": {"r²SCAN+rVV10": [12.9, 19.0, 21.0], "r²SCAN": [13.0, 19.4, 21.7], "LDA": [13.2, 18.8, 20.7]}, "mean_optical_permittivity": {"r²SCAN+rVV10": 4.52, "r²SCAN": 4.5, "LDA": 4.91}, "gap_eV": {"r²SCAN+rVV10": 5.15, "r²SCAN": 5.16, "LDA": 4.53, "HSE06": 6.33}, "lattice_constants_A": {"r²SCAN+rVV10": [5.074, 5.116, 5.363], "r²SCAN": [5.089, 5.129, 5.384], "LDA": [5.027, 5.077, 5.315]}, "share_of_Hf_and_Zr_with_eight_bonds_of_those_that_vacancies_allow": {"r²SCAN+rVV10": 0.0, "r²SCAN": 0.0, "LDA": 0.0}, "no_value": {"PBEsol": "It distorted past our own limits for counting it as that phase. It ended 0.42 Å rms from the pure tetragonal phase, with 16 atoms over 0.7 Å from its sites, and 29% of the way to the antipolar phase."}, "what_explains_them_in_r²SCAN+rVV10": {"angles_deg": [82.3, 90.0, 90.0], "volume_per_cation_site_A3": 34.49, "density_g_per_cm3": 10.133, "by_element": {"Hf": {"coordination": 6.4, "bond_A": 2.117, "bader_charge_e": 2.72, "mean_born_charge_e": 5.06, "shift_against_O_pm_per_MV_per_cm": 0.4}, "O": {"coordination": 3.3, "bond_A": 2.119, "bader_charge_e": -1.36, "mean_born_charge_e": -2.53}}, "mean_stress_in_the_plane_GPa": 0.7, "anions'_mean_tetragonal_shift_along_a_b_c_A": [0.01, 0.0, 0.4], "effective_polar_frequency_per_cm": 333, "ions'_part_of_the_permittivity_33": {"linear": 10.1, "between fields of ±1 MV/cm": 10.1}}}, "monoclinic (P2₁/c)": {"orientation": "It has its long axis (when stress-free) at about 45° to the film's normal, its twofold axis in the film's plane and the normal within its acute angle.", "mean_static_permittivity": {"r²SCAN+rVV10": 18.4, "r²SCAN": 19.0, "PBEsol": 19.4, "LDA": 18.4}, "static_permittivity_normal_to_the_film": {"r²SCAN+rVV10": 16.6, "r²SCAN": 16.9, "PBEsol": 17.6, "LDA": 16.9}, "static_permittivity's_principal_values": {"r²SCAN+rVV10": [14.7, 18.3, 22.2], "r²SCAN": [15.1, 18.9, 22.9], "PBEsol": [15.5, 19.1, 23.5], "LDA": [14.8, 18.2, 22.1]}, "mean_optical_permittivity": {"r²SCAN+rVV10": 4.55, "r²SCAN": 4.53, "PBEsol": 4.93, "LDA": 4.95}, "gap_eV": {"r²SCAN+rVV10": 4.78, "r²SCAN": 4.8, "PBEsol": 4.17, "LDA": 4.12, "HSE06": 5.91}, "lattice_constants_A": {"r²SCAN+rVV10": [5.074, 5.369, 5.135], "r²SCAN": [5.089, 5.382, 5.146], "PBEsol": [5.071, 5.367, 5.136], "LDA": [5.027, 5.321, 5.096]}, "what_explains_them_in_r²SCAN+rVV10": {"angles_deg": [82.1, 90.0, 90.0], "volume_per_cation_site_A3": 34.64, "density_g_per_cm3": 10.09, "by_element": {"Hf": {"coordination": 6.6, "bond_A": 2.123, "bader_charge_e": 2.73, "mean_born_charge_e": 5.16, "shift_against_O_pm_per_MV_per_cm": 0.66}, "O": {"coordination": 3.4, "bond_A": 2.126, "bader_charge_e": -1.36, "mean_born_charge_e": -2.58}}, "mean_stress_in_the_plane_GPa": 1.3, "effective_polar_frequency_per_cm": 332, "ions'_part_of_the_permittivity_33": {"linear": 17.0, "between fields of ±1 MV/cm": 17.0}}}}, "changes": {"from": "HfO2, as a (011) film at 0% biaxial strain", "the polar phase's static permittivity normal to the film": {"r²SCAN+rVV10": -0.3, "r²SCAN": -0.4, "PBEsol": -0.3, "LDA": -0.2, "methods_agree_on_the_sign": "too close to tell"}, "the polar phase's e33, in C/m²": {"r²SCAN+rVV10": -0.21, "r²SCAN": -0.06, "PBEsol": -0.17, "LDA": -0.32, "methods_agree_on_the_sign": "yes"}, "the polar phase's d33 with its plane clamped, in pm/V": {"r²SCAN+rVV10": 1.09, "r²SCAN": 1.38, "PBEsol": 1.24, "LDA": 0.86, "methods_agree_on_the_sign": "yes"}, "the monoclinic phase's static permittivity normal to the film, with its long axis (when stress-free) at about 45° to the film's normal, its twofold axis in the film's plane and the normal within its acute angle": {"r²SCAN+rVV10": -1.7, "r²SCAN": -2.2, "PBEsol": -1.8, "LDA": -1.3, "methods_agree_on_the_sign": "yes"}}, "r²SCAN+rVV10_structure_of_the_polar_phase": {"cell_A": [[10.148, 0.0, 0.0], [0.0, 10.056, 0.272], [0.0, 0.32, 10.057]], "fractional_positions": {"Hf": "0.9854 0.9912 0.9983; 0.9854 0.9912 0.4983; 0.0165 0.7588 0.7518; 0.0165 0.7588 0.2518; 0.9854 0.4912 0.9983; 0.9854 0.4912 0.4983; 0.0165 0.2588 0.7518; 0.0165 0.2588 0.2518; 0.7647 0.9913 0.7483; 0.7647 0.9913 0.2483; 0.7335 0.7587 0.0018; 0.7335 0.7587 0.5018; 0.7647 0.4913 0.7483; 0.7647 0.4913 0.2483; 0.7335 0.2587 0.0018; 0.7335 0.2587 0.5018; 0.4854 0.9912 0.9983; 0.4854 0.9912 0.4983; 0.5165 0.7588 0.7518; 0.5165 0.7588 0.2518; 0.4854 0.4912 0.9983; 0.4854 0.4912 0.4983; 0.5165 0.2588 0.7518; 0.5165 0.2588 0.2518; 0.2647 0.9913 0.7483; 0.2647 0.9913 0.2483; 0.2335 0.7587 0.0018; 0.2335 0.7587 0.5018; 0.2647 0.4913 0.7483; 0.2647 0.4913 0.2483; 0.2335 0.2587 0.0018; 0.2335 0.2587 0.5018", "O": "0.8706 0.8514 0.8740; 0.8794 0.8514 0.6239; 0.8706 0.8514 0.3740; 0.8794 0.8514 0.1239; 0.9347 0.5847 0.8139; 0.8154 0.5848 0.5639; 0.9347 0.5848 0.3139; 0.8154 0.5848 0.0639; 0.8706 0.3514 0.8740; 0.8794 0.3514 0.6239; 0.8706 0.3514 0.3740; 0.8794 0.3514 0.1239; 0.9347 0.0847 0.8139; 0.8154 0.0848 0.5639; 0.9347 0.0847 0.3139; 0.8154 0.0848 0.0639; 0.6186 0.8938 0.8735; 0.6315 0.8938 0.6235; 0.6186 0.8938 0.3735; 0.6315 0.8938 0.1235; 0.6868 0.6601 0.8188; 0.5632 0.6601 0.5688; 0.6868 0.6601 0.3188; 0.5632 0.6601 0.0688; 0.6186 0.3938 0.8735; 0.6315 0.3938 0.6235; 0.6186 0.3938 0.3735; 0.6314 0.3938 0.1235; 0.6868 0.1601 0.8188; 0.5632 0.1601 0.5689; 0.6868 0.1601 0.3188; 0.5632 0.1601 0.0689; 0.3706 0.8514 0.8740; 0.3794 0.8514 0.6239; 0.3706 0.8514 0.3740; 0.3794 0.8514 0.1239; 0.4347 0.5848 0.8139; 0.3154 0.5848 0.5639; 0.4347 0.5848 0.3139; 0.3154 0.5848 0.0639; 0.3706 0.3514 0.8740; 0.3794 0.3514 0.6239; 0.3706 0.3514 0.3740; 0.3794 0.3514 0.1239; 0.4347 0.0848 0.8139; 0.3154 0.0848 0.5639; 0.4347 0.0848 0.3139; 0.3154 0.0848 0.0639; 0.1186 0.8938 0.8735; 0.1314 0.8938 0.6235; 0.1186 0.8938 0.3735; 0.1314 0.8938 0.1235; 0.1868 0.6600 0.8188; 0.0632 0.6601 0.5689; 0.1868 0.6601 0.3188; 0.0632 0.6601 0.0689; 0.1186 0.3938 0.8735; 0.1314 0.3938 0.6235; 0.1186 0.3938 0.3735; 0.1314 0.3938 0.1235; 0.1868 0.1600 0.8188; 0.0632 0.1601 0.5689; 0.1868 0.1601 0.3188; 0.0632 0.1601 0.0689"}}, "notes_on_the_results": {"doubts": ["In every method the tetragonal cell has distorted with the cell's own period, and only 0% of the Hf and Zr that could have eight bonds keep them. That can halve its permittivity."]}, "run_times": ["one phase's search with PET-MAD, and its r²SCAN+rVV10 relaxations in our DFT code, 3 runs (96 atoms): 83 to 106 s each on 4 vCPUs (AMD EPYC).", "one phase's r²SCAN+rVV10 relaxations in our DFT code as a clamped film, with starts and steps from PET-MAD, 3 runs (96 atoms): 565 to 977 s each on 8 vCPUs (Intel Xeon).", "r²SCAN+rVV10 relaxations and responses to fields and strains, for 3 phases, in our DFT code (96 atoms): 3,658 s on 16 vCPUs (AMD EPYC).", "the phases relaxed again in r²SCAN, in our DFT code, with steps from PET-MAD (96 atoms): 280 s on 8 vCPUs (Intel Xeon).", "r²SCAN relaxations and responses to fields and strains, for 3 phases, in our DFT code (96 atoms): 9,223 s on 16 vCPUs (Intel Xeon).", "the phases relaxed again in PBEsol, in our DFT code, with steps from PET-MAD (96 atoms): 190 s on 8 vCPUs (AMD EPYC).", "PBEsol relaxations and responses to fields and strains, for 2 phases, in our DFT code (96 atoms): 962 s on 16 vCPUs (AMD EPYC).", "the phases relaxed again in LDA, in our DFT code, with steps from PET-MAD (96 atoms): 239 s on 8 vCPUs (Intel Xeon).", "LDA relaxations and responses to fields and strains, for 3 phases, in our DFT code (96 atoms): 1,936 s on 16 vCPUs (Intel Xeon).", "HSE06 single points in our DFT code, with a search for lower electronic states (96 atoms): 1,172 s on 16 vCPUs (Intel Xeon)."]}